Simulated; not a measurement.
{"formula": "Mg2FeRuO6", "space_group": "R3", "property": "lattice thermal conductivity", "of": {"temperature_K": 300}, "method": {"name": "the phonons' Boltzmann equation with three-phonon, four-phonon and isotope scattering but none by spins, and wave-like tunnelling between branches, on forces from r²SCAN+U", "program": "The DFT code, phono3py 4.13 and FourPhonon 1.3, with our own scripts for the force constants", "known_error": "In our test of r²SCAN near 300 K on 44 crystals that are bonded in three dimensions, it lay typically 13% above single crystals' measured values and 50% above polycrystals', and one in ten was off by a factor of 2. None of those was a metal or a magnet, or held hydrogen."}, "notes": ["Fe and Ru are ordered here on sites with like surroundings, over which a real sample may mix them at random. The conductivity is the ordered model's. Scattering by disorder is left out, so the disordered alloy's may be several times lower, above all where it mixes unlike masses.", "The conductivity is a mean over directions, for the perfect lattice as it is at 0 K, whether or not that survives to this temperature.", "The force constants were fitted to the forces in 142 randomly displaced supercells, with Born charges found by perturbation theory with PBEsol+U, on the crystal as relaxed in that, with a U of 3.5 eV on Fe and 3.5 eV on Ru.", "The forces are those of the ferrimagnetic state that was calculated, at 0 K. Heat that the spins carry is left out, and so is their scattering of phonons. That scattering would lower the lattice's part, above all where the spins are disordered. In our test at 300 K, MnF₂, MnO and MnTe, and NiO and Fe₂O₃ with a U, came out at 0.7 to 1.4 times their measured conductivities, but Cr₂O₃ at 3.4 times.", "The strongest bonds set the cubic forces' share, which says little of a loosely held atom.", "The carriers' medians are weighted by the heat that each mode carries, and that of the free path needn't be the product of the other two. These medians follow whichever modes still carry the heat, so more scattering can raise them.", "Branches are counted from the lowest at each wavevector.", "The phonons' mesh has 1,089 wavevectors, and a listed mode's share of the heat is that of all its equivalent wavevectors together. The modes nearest Γ also stand for the longer waves that the mesh misses, so their shares, and those of the lowest frequencies, depend on the mesh.", "Tunnelling between branches is in the conductivity, and is left out of the shares of the heat and of the medians.", "An element's sites are numbered in the order in which the structure lists them.", "The heat capacity and the diffusivity too are the vibrations' alone.", "Wavevectors q are in the reciprocal axes of the conventional cell.", "The remaining notes are on the crystal's structure and ground state.", "r²SCAN+U can choose the wrong magnetic order, or give one to a crystal that really has none."], "caution": "The crystal's structure or ground state is in some doubt; see the notes after the results.", "values": {"conductivity_W_per_m_K": 11, "conductivity_by_axis_W_per_m_K": {"a": 11, "b": 11, "c": 11}, "isotopically_pure_conductivity_W_per_m_K": 11, "conductivity_in_100_nm_grains_W_per_m_K": 6.7, "frequency_below_which_heat_is_carried_in_100_nm_grains_cm-1": {"50%": 111, "90%": 215}, "percent_of_heat_by_the_lowest_three_branches_in_100_nm_grains": 85, "lattice_thermal_diffusivity_mm2_per_s": 3.8, "isochoric_heat_capacity_MJ_per_m3_K": 3.01, "heat_carriers": {"median_free_path_nm": 55, "median_speed_km_per_s": 4.1, "median_lifetime_ps": 12, "percent_of_heat_capacity_that_carries_half_the_heat": 0.64}, "frequency_below_which_heat_is_carried_cm-1": {"50%": 83, "90%": 170}, "percent_of_heat_by_frequency_cm-1": {"0 to 50": 17, "50 to 75": 25, "75 to 100": 18, "100 to 125": 15, "125 to 150": 11, "150 to 175": 5, "175 to 200": 2, "200 to 225": 2, "225 to 250": 1, "over 250": 5}, "percent_of_heat_by_branch": {"1": 23, "2": 35, "3": 33, "4": 1, "5": 1, "6": 2, "7 to 30": 5}, "modes_that_carry_the_most_heat": [{"branch": 3, "at": "q = (1/11, 0, 0)", "equivalent_wavevectors": 6, "frequency_cm-1": 55, "speed_km_per_s": 7.9, "lifetime_ps": 49, "percent_of_heat": 9.8}, {"branch": 3, "at": "q = (0, 0, 1/3)", "equivalent_wavevectors": 2, "frequency_cm-1": 62, "speed_km_per_s": 7.4, "lifetime_ps": 57, "percent_of_heat": 4.7}, {"branch": 2, "at": "q = (1/11, 0, 1/3)", "equivalent_wavevectors": 6, "frequency_cm-1": 45, "speed_km_per_s": 4.2, "lifetime_ps": 66, "percent_of_heat": 3.9}, {"branch": 2, "at": "q = (1/11, 0, 0)", "equivalent_wavevectors": 6, "frequency_cm-1": 30, "speed_km_per_s": 4.4, "lifetime_ps": 49, "percent_of_heat": 3.2}, {"branch": 1, "at": "q = (1/11, 0, 0)", "equivalent_wavevectors": 6, "frequency_cm-1": 29, "speed_km_per_s": 4.2, "lifetime_ps": 53, "percent_of_heat": 3.1}, {"branch": 1, "at": "q = (0, 1/11, 1/3)", "equivalent_wavevectors": 6, "frequency_cm-1": 45, "speed_km_per_s": 4.2, "lifetime_ps": 43, "percent_of_heat": 2.5}, {"branch": 3, "at": "q = (1/11, 0, 1/3)", "equivalent_wavevectors": 6, "frequency_cm-1": 83, "speed_km_per_s": 7.4, "lifetime_ps": 13, "percent_of_heat": 2.4}, {"branch": 2, "at": "q = (0, 1/11, 1/3)", "equivalent_wavevectors": 6, "frequency_cm-1": 47, "speed_km_per_s": 4.3, "lifetime_ps": 34, "percent_of_heat": 2.1}], "heat_capacity_weighted_anharmonic_linewidth_percent_of_frequency": 1.3, "cubic_forces_at_classical_thermal_displacements_percent_of_harmonic": 15, "four_phonon_percent_of_heat_carrying_phonons_scattering": 4, "tunnelling_percent_of_conductivity": 2}, "structure": {"cell": {"a": 5.091, "c": 13.684}, "sites": [["Mg", "3a", 0, 0, 0], ["Mg", "3a", 0, 0, 0.4977], ["Fe", "3a", 0, 0, 0.2115], ["Ru", "3a", 0, 0, 0.7031], ["O", "9b", 0.0395, 0.3448, 0.772], ["O", "9b", 0.0416, 0.6826, 0.2743]], "relaxed_in": "r²SCAN+U (U = 2.5 eV on Fe)", "starting_structure": "a calculated one from the Alexandria database"}, "ground_state": {"method": "r²SCAN+U", "program": "dft", "energy_above_hull_meV_per_atom": 6, "magnetic_order": "ferrimagnetic"}, "notes_on_the_results": {"notes": ["The conductivity would be 4% higher without four-phonon scattering, and 1% lower in the relaxation-time approximation.", "Our own correction for the longest sound waves, which phono3py's mesh samples poorly, gives 15% of the conductivity.", "The grains' walls are taken to scatter every phonon. The conductivity in grains includes 0.28 W/(m K) of tunnelling, which was calculated again with the walls' scattering added to the modes' widths.", "By the fitted force constants, the lowest optical mode at Γ is 212 cm⁻¹, moving the atoms mostly along c, with 49% of its kinetic energy on Fe, 27% on Mg (17% on Mg1 and 10% on Mg2) and 16% on Ru; and the lowest mode of the waves that double the cell, at q = (0, 0, 3/2), is 131 cm⁻¹, moving the atoms mostly perpendicular to c, with 46% of its kinetic energy on Ru, 29% on O (14% on O1 and 14% on O2), 13% on Mg (12% on Mg1) and 12% on Fe. A mode can be low because its atoms are heavy, so these shares needn't show which atom is held most loosely.", "A separate calculation of its harmonic spectrum, by frozen waves, found no imaginary mode at its own wavevectors.", "The remaining notes are on the crystal's structure and ground state.", "The crystal has moments on Ru, which has no U, and in our tests on such compounds the gap in r²SCAN+U was typically a third of HSE06's.", "The ground state leaves out spin–orbit coupling, which is strong on Ru, and can change or remove the moments, and with them the order and any gap."]}, "run_times": {"this_property": ["Drawing of randomly displaced supercells: 2 s on 4 vCPUs (AMD EPYC).", "r²SCAN+U single point, 146 runs (spin-polarised): from 9 s (40 atoms, 12 k-points) to 53 s (50 atoms, 50 k-points) on 16 vCPUs (AMD EPYC), summing to 36 min.", "PBEsol+U single point, 2 runs (10 atoms, spin-polarised): 11 s (98 k-points) and 23 s (432 k-points) on 4 vCPUs (AMD EPYC).", "PBEsol+U relaxation (10 atoms, 98 k-points, spin-polarised, 6 steps): 16 s on 4 vCPUs (AMD EPYC).", "PBEsol+U single point with band energies (10 atoms, 432 k-points, bands at 93 k-points, spin-polarised): 9 s on 16 vCPUs (AMD EPYC).", "PBEsol+U single point with band energies, 2 runs (10 atoms, 432 k-points, spin-polarised): 20 s (bands at 7 k-points) and 21 s (bands at 21 k-points) on 4 vCPUs (AMD EPYC).", "PBEsol+U DFPT permittivity and Born charges with their ground state (10 atoms, 6×6×6 k-mesh, further k-points of its own for the field's response, spin-polarised): 21 s on 16 vCPUs (AMD EPYC).", "phono3py and FourPhonon, phonon Boltzmann transport with three-phonon scattering and randomly sampled four-phonon processes, after a fit of force constants to given forces (10 atoms, 1,089 three-phonon q-points): 7.3 min on 16 vCPUs (AMD EPYC).", "Together these used 12 vCPU-hours."]}}